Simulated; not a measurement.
{"formula": "Sc3CoPt2", "space_group": "Cmmm", "property": "plasma frequency and Fermi velocity", "method": {"name": "r²SCAN", "program": "The DFT code and BoltzTraP2 26.3.1", "known_error": "In our tests on 28 metals, its plasma frequencies missed the measured ones by 13% in the median and were mostly too high, most of all in the magnets Fe and FeSn, at 1.7 and 2.6 times the measured."}, "notes": ["BoltzTraP2 interpolated the bands from 3210 irreducible k-points. The sums over the Fermi surface are at 300 K, without spin–orbit coupling. The plasma frequency is Drude's, unscreened. All electrons are taken to have one mean free path λ, which isn't calculated. Correlations that make electrons heavier are left out.", "These are the figures of the magnetic order that is given, and can change much with that order.", "The remaining notes are on the crystal's structure and ground state.", "r²SCAN puts the magnetic metals Cr, Fe and Co too low in energy beside many of their compounds, so one that has been made can seem unstable, most of all where that element is among its competing phases.", "r²SCAN can give a metal moments that are too large, or that the real one lacks, and can choose the wrong order."], "structure": {"cell": {"a": 4.605, "b": 13.82, "c": 6.446}, "sites": [["Sc", "4k", 0, 0, 0.2474], ["Sc", "8n", 0, 0.3309, 0.2443], ["Co", "4i", 0, 0.1666, 0], ["Pt", "2b", 0.5, 0, 0], ["Pt", "2c", 0.5, 0, 0.5], ["Pt", "4j", 0, 0.1647, 0.5]], "relaxed_in": "r²SCAN", "starting_structure": "a calculated one from the Alexandria database"}, "values": {"plasma_frequency_eV": 5.27, "rms_fermi_velocity_1e5_m_per_s": 6.62, "resistivity_times_mean_free_path_1e-16_ohm_m2": 12.2, "lowest_plasma_frequency_eV": 4.94, "highest_plasma_frequency_eV": 5.51, "resistivity_times_mean_free_path_along_best_axis_1e-16_ohm_m2": 11.3, "resistivity_times_mean_free_path_along_worst_axis_1e-16_ohm_m2": 13.4, "spin_polarisation_of_current_percent": 26}, "ground_state": {"method": "r²SCAN", "program": "dft", "energy_above_hull_meV_per_atom": 2, "magnetic_order": "ferromagnetic"}, "notes_on_the_results": {"notes": ["The plasma frequency is 5.51 eV along a, 5.36 along b and 4.94 along c, with a root mean square of 5.27.", "The resistivity times λ is 11.3 × 10⁻¹⁶ Ω m² along a, 12.1 along b and 13.4 along c, with a harmonic mean of 12.2.", "The mean plasma frequency is 4.18 eV for the majority spin and 3.22 eV for the minority spin, which add in squares. In these sums the two spins have 0.28 and 0.14 states per eV and atom, with root-mean-square velocities of 6.45 and 6.95 × 10⁵ m/s. With one relaxation time, the current's spin polarisation is 26%, in favour of the majority spin."]}, "run_times": {"this_property": ["r²SCAN single point with band energies, 17 runs (12 atoms, 432 k-points, spin-polarised): from 24 s (bands at 72 k-points) to 54 s (bands at 459 k-points) on 16 vCPUs, summing to 11 min.", "BoltzTraP2, band interpolation and Boltzmann transport, 4 runs (12 atoms): from 8 s (12 bands, 72 irreducible k-points) to 13 s (13 bands, 1,197 irreducible k-points) on 4 vCPUs (AMD EPYC), summing to 42 s.", "BoltzTraP2, band interpolation and Boltzmann transport (12 atoms, 13 bands, 3,210 irreducible k-points): 60 s on 32 vCPUs (AMD EPYC).", "Together these used 3.6 vCPU-hours."]}}